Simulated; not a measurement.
{"formula": "YFeSi3", "space_group": "I4mm", "property": "electric field gradients and quadrupole couplings", "method": {"name": "r²SCAN", "program": "dft", "known_error": "In our tests on 74 crystals, 83 quadrupole couplings of various elements lay typically 10% from the measured ones, and within 25% four times in five, though small ones can be far off."}, "notes": ["The gradients are for atoms at rest. Vzz is the tensor's principal value of largest size. A site's number counts its element's sites in the structure's order.", "The remaining notes are on the crystal's structure and ground state.", "r²SCAN puts the magnetic metals Cr, Fe and Co too low in energy beside many of their compounds, so one that has been made can seem unstable, most of all where that element is among its competing phases."], "caution": "Some of these results are doubtful; see the notes after them.", "values": {"sites": {"Y": {"Vzz_1e21_V_per_m2": 2.21, "asymmetry": 0.0}, "Fe": {"Vzz_1e21_V_per_m2": -0.81, "asymmetry": 0.0, "Vzz_axis": "along c (towards a neighbouring Si)"}, "Si1": {"Vzz_1e21_V_per_m2": -3.85, "asymmetry": 0.0}, "Si2": {"Vzz_1e21_V_per_m2": 6.55, "asymmetry": 0.52}}}, "structure": {"cell": {"a": 4.033, "c": 9.622}, "sites": [["Y", "2a", 0, 0, 0], ["Fe", "2a", 0, 0, 0.3416], ["Si", "2a", 0, 0, 0.5689], ["Si", "4b", 0, 0.5, 0.2432]], "relaxed_in": "r²SCAN", "starting_structure": "a calculated one from the Alexandria database"}, "ground_state": {"method": "r²SCAN", "program": "dft", "energy_above_hull_meV_per_atom": 51, "magnetic_order": "none"}, "notes_on_the_results": {"notes": ["By Löwdin's projections, Fe's d orbitals hold 7.23 electrons, and dxy + dx²−y² − (dxz + dyz)/2 − dz² is −0.01, with z along the axis of Vzz. These counts move charge from anions to cations, so they compare only between sites with like neighbours, and to about 0.03 electron. A positive imbalance makes Vzz more positive, but uneven p orbitals, which aren't counted, often outweigh it.", "At Y, Si1 and Si2, a coarser mesh of k-points may change the gradient by up to a quarter, or by 0.04 × 10²¹ V/m² where it is small.", "The remaining notes are on the crystal's structure and ground state.", "Learned potentials relaxed some other structures of this formula and put them higher, and DFT didn't calculate them, so one may still be lower."]}, "run_times": {"this_property": ["r²SCAN single point with electric field gradients, 2 runs (5 atoms): 22 s (3,087 k-points) and 33 s (4,800 k-points) on 4 vCPUs (AMD EPYC).", "r²SCAN single point (5 atoms, 1,125 k-points): 14 s on 4 vCPUs (AMD EPYC).", "Together these used 4.6 vCPU-minutes."]}}